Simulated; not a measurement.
{"formula": "CuMgRhF6", "space_group": "P4_2nm", "property": "spin–orbit splittings at the band edges", "method": {"name": "r²SCAN with spin–orbit coupling", "program": "dft", "known_error": "In our tests on 11 semiconductors with no atom heavier than tellurium, r²SCAN's split-off energies were typically 5% under the measured ones (in Carrier and Wei, arXiv:cond-mat/0403409), while its gaps are usually too narrow, and its spin splittings have had only one test against measurement (Sakano et al., arXiv:1205.3005)."}, "notes": ["The bands, and so the gap, were made self-consistent with spin–orbit coupling, with no atom moved.", "Coordinates of k are in the reciprocal axes of the conventional cell.", "The remaining notes are on the crystal's structure and ground state.", "r²SCAN puts Cu's and Ag's filled d levels too high, so such a compound's gap is typically 1 to 2 eV too narrow, and can close."], "values": {"r²SCAN_gap_without_the_coupling_eV": 0.52, "r²SCAN_gap_with_the_coupling_eV": 0.51, "valence_top_at": "near k = (0.17, 0, 0.17)", "conduction_bottom_at": "A", "valence_spin_splitting_meV": 9, "conduction_spin_splitting_meV": 0, "conduction_spin_splitting_coefficient_α_eV_Å": "under 0.05"}, "structure": {"cell": {"a": 4.743, "c": 9.465}, "sites": [["Cu", "2a", 0, 0, 0], ["Mg", "2a", 0, 0, 0.3308], ["Rh", "2a", 0, 0, 0.6656], ["F", "4c", 0.1903, 0.1903, 0.4995], ["F", "4c", 0.1988, 0.1988, 0.1718], ["F", "4c", 0.2032, 0.2032, 0.8253]], "relaxed_in": "r²SCAN", "starting_structure": "a calculated one from the Alexandria database"}, "ground_state": {"method": "r²SCAN", "program": "dft", "energy_above_hull_meV_per_atom": 109, "magnetic_order": "none"}, "notes_on_the_results": {"notes": ["Without the coupling, neither edge is a threefold level that lies clear of the other bands, so no split-off energy is given.", "Spins at the valence edge: the band's two branches lie 8.7 meV apart. The edge is a valley away from the k-points at which time reversal makes them meet, so it has no linear coefficient.", "Spins at the conduction edge: the band's two branches lie within 1 meV of each other. Near A they have no splitting that is linear in k, or one with a coefficient under 0.05 eV Å. The fit gives about 0.034, which is too small to be resolved here."]}, "run_times": {"this_property": ["r²SCAN+SOC single point with band energies (18 atoms, 64 k-points, with a search for the band edges over many further k-points): 56 s on 16 vCPUs (AMD EPYC)."]}}